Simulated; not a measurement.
{"formula": "Zn2BeO3", "space_group": "Imm2", "property": "point defect", "of": {"defect": "Al on Be's site"}, "method": {"name": "HSE06 supercell at one k-point, with the atoms held where r²SCAN left them after a search in PBEsol, and corrected for its size", "program": "VASP 6.6.1, with our DFT code for the band gap and the permittivities, and pydefect 0.10.1 for the correction", "known_error": "Twenty donors' levels were 0.13 eV from measured ones on average, but the eight deeper than 0.1 eV were 0.3 off and the worst 1.2."}, "notes": ["Charges from +1 to −1 were calculated, in a supercell of 96 atoms whose images lie 10.6 Å apart. There, at one mean-value k-point, away from Γ, VASP relaxed ten defect structures with PBEsol, and then, with r²SCAN, the best at each charge that the defect held. A relaxation stops, often at its first step in the second functional, once it is predicted to gain under 4 meV more in the first or 8 meV in the second, and that gain is counted. One that runs out of steps may have up to 50 meV left. The size correction (after Kumagai and Oba) uses a static permittivity of 8.0 to 10.5 by axis.", "Only the nearest neighbours are listed, so longer bonds may be left out.", "The remaining notes are on the crystal's structure and ground state.", "The gap of an oxide of Zn, Cd, In or tetravalent Sn in r²SCAN is often half the real one."], "caution": "Some of these results are doubtful; see the notes after them.", "structure": {"cell": {"a": 2.985, "b": 9.104, "c": 4.371}, "sites": [["Zn", "4d", 0, 0.3382, 0], ["Be", "2a", 0, 0, 0.0028], ["O", "2b", 0, 0.5, 0.298], ["O", "4d", 0, 0.1483, 0.2114]], "relaxed_in": "r²SCAN", "starting_structure": "a calculated one from the Alexandria database"}, "values": {"host_band_gap_eV": 3.57, "stable_charges": [1, 0], "transition_levels": [{"charges": "+1/0", "above_valence_band_eV": 3.52, "below_conduction_band_eV": 0.06, "kind": "shallow donor"}]}, "ground_state": {"method": "r²SCAN", "program": "our DFT code", "energy_above_hull_meV_per_atom": 64, "magnetic_order": "none"}, "notes_on_the_results": {"notes": ["VASP then ran HSE06 on two of the defect's structures and on the perfect cell, with the atoms held. Those are the states that were stable in r²SCAN or might become so, and the hybrid hasn't tested any other charge. The valence-band top is the perfect cell's highest level, moved by r²SCAN's step from its k-point to the true top, and the gap of 3.6 eV is HSE06's by our DFT code.", "As the Fermi level rises through the gap, the defect's charge goes from +1 to 0. (+1/0) is shallow: no deeper state of its electron was found, and a hydrogen-like model with a calculated band mass of 0.32 free-electron masses binds it by roughly 0.055 eV. No negative state was found to be stable in the gap.", "Counting from the valence-band top, the study from r²SCAN's energies, in the same gap, has (+1/0) shallow, about 0.055 eV from the conduction-band bottom by a hydrogen-like model.", "At a charge of +1, it has 4 O at 1.74 to 1.78 Å, where Be had 4 O at 1.63 to 1.74 Å.", "In HSE06 some of the charge is in a band at a charge of 0, so that state is left out.", "At a charge of −1 the extra electrons spread widely from each of the search's usual starting structures that settled in PBEsol, whose conduction band lies too low. So four distorted starting structures were relaxed again at a k-point where that band lies 1.07 eV higher. None gave a settled structure with those electrons localised in the gap. A DX centre isn't ruled out.", "These further numbers aren't settled. A state at a charge of 0 isn't counted, since some of the charge is in a band. If it is counted, then by HSE06's own states, at +1 and 0, (+1/0) lies 0.24 eV inside the conduction band. The energy of so spread an electron depends on the cell. At its one k-point, the perfect crystal's lowest empty level lies 0.66 eV above the conduction-band bottom, and the electron gains up to 0.14 eV by exchange with itself.", "A shallow level's depth isn't the hybrid's own, since the model takes its mass and permittivity from the study in r²SCAN. HSE06 often makes so wide a gap too narrow, by a few tenths of an eV or, in the widest, by over 2 eV, so levels may lie further from one edge or both than is given, and one just inside the true gap may be missed."]}, "run_times": {"this_property": ["Our DFT code, r²SCAN single point (6 atoms, 144 k-points): 5 s on 4 vCPUs (Intel Xeon 6975P-C).", "Our DFT code, HSE06 single point (6 atoms, 144 k-points): 10 s on 16 vCPUs (AMD EPYC).", "Our DFT code, r²SCAN single point with band energies (6 atoms, 384 k-points, bands at 4 k-points): 4 s on 4 vCPUs (AMD EPYC).", "Our DFT code, r²SCAN DFPT Γ-point phonons, permittivity and Born charges with their ground state (6 atoms, 243 k-points, further k-points of its own for the field's response): 36 s on 4 vCPUs (Intel Xeon 6975P-C).", "pydefect, finite-size charge corrections, 10 runs: 2 to 3 s each on 4 vCPUs (AMD EPYC), summing to 28 s.", "Its runs, timed or not, include those on the perfect crystal, and the semilocal search for the defect's structures."]}}